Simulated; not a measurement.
{"formula": "Ru2IrGa3", "space_group": "P4/mmm", "property": "Mössbauer parameters", "of": {"nucleus": "193Ir"}, "method": {"name": "r²SCAN", "program": "dft", "known_error": "These runs use's own PAW data, which differ from the ground state's."}, "notes": ["Spin–orbit coupling is left out, which can move the gradients at and beside Ir. In our tests it moved some heavy elements' by next to nothing, and Bi's in Bi₂Se₃ by over half."], "structure": {"cell": {"a": 2.998, "c": 9.051}, "sites": [["Ru", "2g", 0, 0, 0.3336], ["Ir", "1a", 0, 0, 0], ["Ga", "1d", 0.5, 0.5, 0.5], ["Ga", "2h", 0.5, 0.5, 0.1728]], "relaxed_in": "r²SCAN", "starting_structure": "a calculated one from the Alexandria database"}, "values": {"sites": {"Ir": {"isomer_shift_mm_per_s": -1.16, "quadrupole_splitting_mm_per_s": -0.76, "Vzz_1e21_V_per_m2": -4.91, "asymmetry": 0, "Vzz_axis": "along c"}}}, "ground_state": {"method": "r²SCAN", "program": "dft", "energy_above_hull_meV_per_atom": 20, "magnetic_order": "none"}, "notes_on_the_results": {"notes": ["The parameters are for atoms at rest. Velocities are for the γ ray of 73 keV. The splitting has the sign of eQVzz, for the ground level's tabulated quadrupole moment Q of +751 mb (Stone, IAEA, INDC(NDS)-0833, 2021).", "By Löwdin's projections in the DFT code, Ir's d orbitals hold 8.13 electrons, and dxy + dx²−y² − (dxz + dyz)/2 − dz² is −0.03, with z along the axis of Vzz. These counts move charge from anions to cations, so they compare only between sites with like neighbours, and to about 0.03 electron. A positive imbalance makes Vzz more positive, but uneven p orbitals, which aren't counted, often outweigh it.", "The isomer shift is against Ir metal, from the density at the nucleus by a straight line that is fitted to the measured shifts of 7 sites. So few sites make the known error itself unsure, and five of them are complex ions, which we calculated in salts of our own choice."]}, "run_times": {"this_property": ["r²SCAN single point with electric field gradients (6 atoms, 4,704 k-points): 51 s on 4 vCPUs (Intel Xeon).", "r²SCAN single point with electric field gradients on a coarser k-mesh as a check (6 atoms, 2,250 k-points): 52 s on 4 vCPUs (Intel Xeon).", "r²SCAN single point (6 atoms, 1,152 k-points): 11 s on 4 vCPUs (AMD EPYC).", "Together these used 7.6 vCPU-minutes."]}}